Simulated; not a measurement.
{"formula": "CaH4I2O10·4H2O", "space_group": "C2/c", "property": "Bader charges", "method": {"name": "r²SCAN+rVV10, with Bader's analysis of the density", "program": "our DFT code", "known_error": "In our tests on over 100 crystals, our DFT code's and VASP's mean charges of an element differed by 0.01 e in the median, and by about 0.3 e at most, in perchlorates, where our DFT code's match a calculation with all the electrons."}, "notes": ["Sites are numbered by element in the order of the structure's list, and are given only where an element's atoms differ by 0.05 e or more.", "A Bader charge is not an oxidation state: in a salt it's usually smaller, and in an alloy it also counts how the atoms share the space.", "Our own script averages the atoms' charges, and gives any maximum of the density on a bond between two like atoms of a non-metal or metalloid to those atoms.", "The values leave out spin–orbit coupling.", "The remaining notes are on the crystal's structure and ground state.", "The gap in r²SCAN+rVV10 is typically 20 to 30% too narrow, by our tests."], "structure": {"cell": {"a": 19.822, "b": 5.484, "c": 11.259, "beta": 120.02}, "sites": [["Ca", "4e", 0, 0.0749, 0.25], ["H", "8f", 0.0325, 0.4163, 0.6547], ["H", "8f", 0.0372, 0.2552, 0.0379], ["H", "8f", 0.0803, 0.2004, 0.6485], ["H", "8f", 0.1194, 0.2665, 0.1721], ["H", "8f", 0.1686, 0.1803, 0.9827], ["H", "8f", 0.2415, 0.0944, 0.8096], ["I", "8f", 0.1784, 0.2636, 0.5218], ["O", "8f", 0.0291, 0.2404, 0.6383], ["O", "8f", 0.064, 0.2687, 0.1386], ["O", "8f", 0.0833, 0.3807, 0.4087], ["O", "8f", 0.1423, 0.0398, 0.9215], ["O", "8f", 0.17, 0.1481, 0.6641], ["O", "8f", 0.2134, 0.3502, 0.3878], ["O", "8f", 0.2096, 0.4158, 0.0972]], "relaxed_in": "r²SCAN+rVV10", "starting_structure": "a measured one from the Crystallography Open Database"}, "values": {"mean_charges_e": {"Ca": 1.67, "H": 0.64, "I": 3.59, "O": -1.18}, "charges_of_unlike_sites_e": {"O1": -1.27, "O2": -1.25, "O3": -1.14, "O4": -1.19, "O5": -1.15, "O6": -1.07, "O7": -1.2}, "mean_basin_volumes_Å3": {"Ca": 11.6, "H": 1.7, "I": 8.8, "O": 15.4}}, "ground_state": {"method": "r²SCAN+rVV10", "program": "our DFT code", "energy_above_hull_meV_per_atom": 39, "magnetic_order": "none"}, "run_times": {"this_property": ["Our DFT code, r²SCAN+rVV10 single point with Bader charges (58 atoms, 96 k-points): 37 s on 16 vCPUs (AMD EPYC)."]}}